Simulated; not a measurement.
{"formula": "CdIn4As4S", "space_group": "R3m", "property": "point defect", "of": {"defect": "Sn on In's site", "site": ["In", "3a", 0, 0, 0.6003]}, "method": {"name": "r²SCAN+rVV10 supercell at one k-point, searched from several starting structures in PBEsol, corrected for its size, and set against HSE06's band edges", "program": "VASP 6.6.1, with our DFT code for the band edges and the permittivity, and pydefect 0.10.1 for the correction", "known_error": "Twenty donors' levels were 0.15 eV from measured ones on average, but the seven deeper than 0.1 eV were 0.4 off and the worst 1.4; formation energies were 0.5 eV off for Schottky and Frenkel pairs, nearly all in halides, and a like calculation of neutral oxygen vacancies was 0.8 eV off."}, "caution": "Some of these results are doubtful; see the notes after them.", "structure": {"cell": {"a": 4.275, "c": 52.262}, "sites": [["Cd", "3a", 0, 0, 0], ["In", "3a", 0, 0, 0.1996], ["In", "3a", 0, 0, 0.3983], ["In", "3a", 0, 0, 0.6003], ["In", "3a", 0, 0, 0.7988], ["As", "3a", 0, 0, 0.1489], ["As", "3a", 0, 0, 0.5496], ["As", "3a", 0, 0, 0.7481], ["As", "3a", 0, 0, 0.9504], ["S", "3a", 0, 0, 0.3504]], "relaxed_in": "r²SCAN+rVV10", "starting_structure": "a calculated one from the Materials Project"}, "values": {"host_band_gap_eV": 0.47, "stable_charges": [1, 0], "transition_levels": [{"charges": "+1/0", "above_valence_band_eV": 0.47, "below_conduction_band_eV": 0.0, "kind": "shallow donor"}], "formation_energy_with_fermi_level_at_valence_band_top_eV": {"+1": -0.67, "0": -0.2}, "formation_energy_with_fermi_level_in_mid_gap_eV": -0.43, "growth_for_these_energies": {"favours_the_defect": "most", "chemical_potentials_from_elements_at_0_K_eV": {"Sn": -0.18, "In": -0.72}, "in_equilibrium_with": ["the phases into which the crystal would decompose, in its place", "solid InAs from the Materials Project", "solid SnAs from the Materials Project"]}}, "ground_state": {"method": "r²SCAN+rVV10", "program": "our DFT code", "energy_above_hull_meV_per_atom": 13, "magnetic_order": "none"}, "notes_on_the_results": {"notes": ["Its formation energy is below zero at every Fermi level, so either the crystal takes up this defect in bulk, or a competing phase that would limit it isn't listed.", "Charges from +1 to −1 were calculated, in a supercell of 70 atoms whose images lie 11.3 Å apart. There, at one mean-value k-point, away from Γ, VASP relaxed 13 defect structures with PBEsol, and then, with r²SCAN+rVV10, the best at each charge that the defect held. A relaxation stops, often at its first step in the second functional, once it is predicted to gain under 4 meV more in the first or 8 meV in the second, and that gain is counted. One that runs out of steps may have up to 50 meV left. The size correction (after Kumagai and Oba) uses a static permittivity of 12.6 to 12.9 by axis, from our DFT code's perturbation theory with r²SCAN. That functional gives this crystal a direct gap of only 0.19 eV, so the permittivity is a rough one, from a coarse k-mesh that avoids the points of high symmetry. Of three sites it is on the one that is lowest at a charge of +1, by 0.18 and 0.53 eV in PBEsol. Its other charges were started only there, and on another site its levels may differ. Of the four sites that In has, only three were calculated.", "Aligned by the mean electrostatic potential, HSE06's valence-band top lies 0.14 eV below r²SCAN+rVV10's, and its conduction-band bottom 0.17 eV above r²SCAN+rVV10's, whose gap is 0.16 eV with the supercell's settings. Unless it is said below, a deep level stays put while those edges move, so its depth changes by that edge's shift.", "The level (+1/0) is shallow: no deeper state of its electron was found by a search that began in PBEsol, and a hydrogen-like model with a calculated band mass of 0.059 free-electron masses binds it by under 0.01 eV.", "At a charge of +1, it has 4 As at 2.60 to 2.64 Å, where In had 4 As at 2.62 to 2.65 Å.", "These energies put the crystal 13 meV per atom above its competing phases of other formulas, which is within the functional's error, so it is taken as level with them, which narrows the chemical potentials' range or fixes them.", "At a charge of −1 the extra electrons spread widely from each of the search's usual starting structures that settled in PBEsol, whose conduction band lies too low. So four distorted starting structures were relaxed again at a k-point where that band lies 0.28 eV higher. The lowest structure that kept those electrons localised was relaxed in r²SCAN+rVV10 at the usual k-point, and kept them there too.", "With the Fermi level at the valence-band top, the formation energy is 2.74 eV at a charge of −1. By these runs that charge is never stable, and in a larger cell the defect may not keep it.", "With so narrow a gap in r²SCAN the bands are far from parabolic, so the band mass is rough, and so is a shallow level's depth. Only the nearest neighbours are listed, so longer bonds may be left out.", "The remaining notes are on the crystal's structure and ground state.", "In r²SCAN+rVV10, a gap as narrow as this crystal's is often half the real one, or less."]}, "run_times": {"this_property": ["Our DFT code, r²SCAN single point, 2 runs (10 atoms): 8 s (49 k-points) and 16 s (169 k-points) on 4 vCPUs (AMD EPYC).", "Our DFT code, r²SCAN single point with band energies, 4 runs (10 atoms, 100 k-points): from 12 s (bands at 8 k-points) to 32 s (bands at 55 k-points) on 4 vCPUs, summing to 70 s.", "Our DFT code, HSE06 single point (10 atoms, 64 k-points): 59 s on 16 vCPUs (AMD EPYC).", "Our DFT code, HSE06 single point with band energies (10 atoms, 64 k-points, bands at 3 k-points): 1.8 min on 16 vCPUs (AMD EPYC).", "Our DFT code, r²SCAN DFPT permittivity and Born charges with their ground state (10 atoms, 25 k-points): 3.0 min on 4 vCPUs (AMD EPYC 9R45).", "Our DFT code, r²SCAN DFPT Γ-point phonons with their ground state (10 atoms, 25 k-points): 42 min on 4 vCPUs (Intel Xeon 6975P-C).", "pydefect, finite-size charge corrections, 13 runs: 2 s each on 4 vCPUs (AMD EPYC), summing to 26 s.", "Its runs, timed or not, include those on the perfect crystal, and any on an element, but not those behind its hull of competing phases."]}}